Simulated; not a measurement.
{"formula": "Zr3C2N", "space_group": "I4/mmm", "property": "plasma frequency and Fermi velocity", "method": {"name": "r²SCAN", "program": "The DFT code and BoltzTraP2 26.3.1", "known_error": "In our tests on 28 metals, its plasma frequencies missed the measured ones by 13% in the median and were mostly too high, most of all in the magnets Fe and FeSn, at 1.7 and 2.6 times the measured."}, "notes": ["BoltzTraP2 interpolated the bands from 244 irreducible k-points. The sums over the Fermi surface are at 300 K, without spin–orbit coupling. The plasma frequency is Drude's, unscreened. All electrons are taken to have one mean free path λ, which isn't calculated. Correlations that make electrons heavier are left out."], "values": {"plasma_frequency_eV": 5.32, "rms_fermi_velocity_1e5_m_per_s": 8.28, "resistivity_times_mean_free_path_1e-16_ohm_m2": 14.6, "lowest_plasma_frequency_eV": 5.28, "highest_plasma_frequency_eV": 5.34, "resistivity_times_mean_free_path_along_best_axis_1e-16_ohm_m2": 14.4, "resistivity_times_mean_free_path_along_worst_axis_1e-16_ohm_m2": 15.2}, "structure": {"cell": {"a": 3.302, "c": 14.016}, "sites": [["Zr", "2a", 0, 0, 0], ["Zr", "4e", 0, 0, 0.3332], ["C", "4e", 0, 0, 0.1651], ["N", "2b", 0, 0, 0.5]], "relaxed_in": "r²SCAN", "starting_structure": "a calculated one from the Alexandria database"}, "ground_state": {"method": "r²SCAN", "program": "dft", "energy_above_hull_meV_per_atom": 13, "magnetic_order": "none"}, "notes_on_the_results": {"notes": ["The plasma frequency is 5.34 eV in the ab plane and 5.28 along c, with a root mean square of 5.32. On their own k-mesh, these sums have 0.20 states per eV and atom at the Fermi level.", "The resistivity times λ is 14.4 × 10⁻¹⁶ Ω m² in the ab plane and 15.2 along c, with a harmonic mean of 14.6.", "The remaining notes are on the crystal's structure and ground state.", "The crystal lies 13 meV per atom above another structure of this formula, one from OQMD in space group C2/c."]}, "run_times": {"this_property": ["r²SCAN single point with band energies, 3 runs (6 atoms, 576 k-points): from 9 s (bands at 108 k-points) to 13 s (bands at 320 k-points) on 4 vCPUs (AMD EPYC), summing to 34 s.", "BoltzTraP2, band interpolation and Boltzmann transport, 2 runs (6 atoms, 4 bands): 9 s (108 irreducible k-points) and 10 s (244 irreducible k-points) on 4 vCPUs (Intel Xeon).", "Together these used 3.5 vCPU-minutes."]}}